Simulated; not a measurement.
{"formula": "Li3Pd2Ga3", "space_group": "R3m", "property": "orbital make-up of the electronic states", "method": {"name": "r²SCAN, with Löwdin's projections of the states", "program": "our DFT code", "known_error": "In our tests on 61 crystals, our DFT code and VASP agreed within 0.05 eV on a centre and 1 point on a share nine times in ten, but another choice of orbitals often changes a share by 10 to 60% of itself, and typically moves a centre by 0.1 eV, or by 0.3 for an early metal's d and 0.7 for a metal's p."}, "notes": ["Our DFT code projects the states on free atoms' orbitals, made orthogonal by Löwdin's method, and our own script averages over energy, so counts and shares are approximate.", "A shell's centre is the mean energy of the middle 80% of its filled states, over all its element's atoms, and its marks are the means around their 10% and 90% points. Its count includes its share of the bonds, so a formally empty shell has one too.", "Energies are from the Fermi level, and states are counted down to −12 eV, or −17 for Ga 4s and Ga 4p. A shell may have gaps between its marks, so its centre is a mean and needn't be a level. Weight in a distant band can pull a mark far out, and the centre too.", "Densities of states are of both spins, and are converged to about 5%, except beside narrow peaks and in dips. Those at the Fermi level are averaged over about 0.1 eV, so beside a steep edge they take in its tail.", "The rest of the states lies in shells that aren't named, such as most elements' outer s, or in no orbital, as between the atoms. Most metals' empty p shells aren't projected on, so their neighbours' counts and shares take in part of that weight."], "structure": {"cell": {"a": 4.3, "c": 21.022}, "sites": [["Li", "3a", 0, 0, 0], ["Li", "3a", 0, 0, 0.1268], ["Li", "3a", 0, 0, 0.5002], ["Pd", "3a", 0, 0, 0.2536], ["Pd", "3a", 0, 0, 0.7467], ["Ga", "3a", 0, 0, 0.3787], ["Ga", "3a", 0, 0, 0.6235], ["Ga", "3a", 0, 0, 0.8719]], "relaxed_in": "r²SCAN", "starting_structure": "a calculated one from the Alexandria database"}, "values": {"filled_shells": {"Pd 4d": {"electrons_per_atom": 9.3, "centre_eV": -3.62, "lower_mark_eV": -5.0, "upper_mark_eV": -2.3}, "Ga 4s": {"electrons_per_atom": 1.2, "centre_eV": -6.71, "lower_mark_eV": -9.0, "upper_mark_eV": -1.9}, "Ga 4p": {"electrons_per_atom": 2.4, "centre_eV": -3.06, "lower_mark_eV": -6.8, "upper_mark_eV": -0.6}}, "states_at_the_fermi_level_per_eV_per_atom": 0.3, "mean_states_per_eV_per_atom_in_ranges_from_the_fermi_level": {"−1.5 to 0 eV": 0.31, "−0.3 to 0 eV": 0.26, "0 to 0.3 eV": 0.29, "0 to 1.5 eV": 0.24}, "shares_at_the_fermi_level_percent": {"Ga 4p": 61, "Pd 4d": 18, "Ga 4s": 8, "the rest": 13}, "states_at_the_fermi_level_per_eV_per_atom_of_its_element": {"Pd 4d": 0.21, "Ga 4s": 0.064, "Ga 4p": 0.49}}, "ground_state": {"method": "r²SCAN", "program": "our DFT code", "energy_above_hull_meV_per_atom": 7, "magnetic_order": "none"}, "notes_on_the_results": {"notes": ["Within 1.5 eV of the Fermi level the density of states, per eV and atom and averaged over about 0.1 eV, is highest (0.38) at −1.10 eV. Within 1.5 eV of the Fermi level it is lowest (0.18) at the upper end of that range."]}, "run_times": {"this_property": ["Our DFT code, r²SCAN single point with density of states (8 atoms, 10×10×10 k-mesh, 18×18×18 k-mesh for the density of states): 59 s on 16 vCPUs (Intel Xeon)."]}}